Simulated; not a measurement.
{"material": "GaN with Sr on 8.33% of the cation sites and Si on 8.33% of the cation sites, stress-free", "series": ["GaN with 4 X on cation sites and 4 Si on cation sites, in a cell of 48 formula units, stress-free: the element X changes", "GaN with 4 Sr on cation sites and 4 X on cation sites, in a cell of 48 formula units, stress-free: the element X changes", "GaN with n Sr on cation sites and n Si on cation sites, in a cell of 48 formula units, stress-free: the number n changes"], "method": "Plane-wave PAW DFT in our DFT code, with static nuclei, in a neutral periodic cell of 48 formula units, Ga40Sr4Si4N48. Structures were searched with the learned potential PET-MAD, which also proposed the steps, and relaxed on r²SCAN+rVV10's forces at the k-point (¼, ¼, ¼). Values in r²SCAN, PBEsol and LDA are each relaxed again in that functional, on its own lattice, and HSE06's are single points on the r²SCAN+rVV10 structures. Energies, gaps and charges are taken on four k-points that include Γ, after a search for lower electronic states, which also tries spin in the main method, and in the others if the gap is narrow. A gap is between the last filled and the first empty level there, a defect's included. The smooth cutoff is centred at 570 eV, or 510 eV in HSE06. The cell's size and c/a are free, and it keeps its hexagonal or cubic shape. The cations are in one fixed quasi-random arrangement. Coordinations are Hoppe's effective ones, with their weighted bond lengths. The layered structure is the wurtzite's own cell, relaxed with each column's mean buckling held at zero, so it needn't be a minimum. Rock salt and zinc blende have a quasi-random arrangement of their own. Two cells' levels are lined up by the mean electrostatic potential at their N atoms. There is no vibrational, surface or interface energy.", "known_errors": ["The checks against measurements give mean differences, for r²SCAN+rVV10 unless another method is named. Our marks were set beforehand. A value's is in brackets, and changes between compositions or stresses have to be within 50% of their size, with 80% going the right way.", "The lattice constant a, against AlScN and GaScN films: 0.8% off on 13 values (mark 1%); the changes are 31% off; 9 of 9 go the right way. This met our marks.", "The ratio c/a, against AlScN, AlBN, GaScN and ZnMgO films: 0.9% off on 20 values (mark 1.5%); the changes are 33% off; 12 of 12 go the right way. This met our marks.", "The HSE06 gap, against AlScN, AlBN, AlYN and ZnMgO films: 12% off on 13 values (mark 10%); the changes are 39% off; 7 of 8 go the right way. This missed our marks.", "The dopant's share past which rock salt is lower than wurtzite, against where it first appears in films: 33% off on 4 values (mark 25%). This missed our marks. It's 49% against 35 to 40% in AlScN, 37% against 58% in ZnMgO, and 19% against 30% in AlCrN.", "Other dopants weren't checked, nor the effects of vacancies or strain.", "VASP's r²SCAN+rVV10 differs by 1% on 7 energies (of 339 meV per formula unit on average).", "In undoped crystals, on 33 energies (of 350 meV per formula unit on average), the differences from the RPA are 3% for r²SCAN+rVV10, 5% for r²SCAN, 9% for PBEsol, 6% for LDA and 4% for HSE06.", "A doped cell's stress-free phases are searched twice, the second time harder. So a lower form may remain.", "Another quasi-random arrangement of the dopants changed 36 energies between phases by 5% on average, and 27 meV per formula unit at most."], "energy_over_the_wurtzite_phase_meV_per_formula_unit": {"layered hexagonal (held flat)": {"r²SCAN+rVV10": 459.2, "r²SCAN": 465.2, "PBEsol": 422.4, "LDA": 437.7, "HSE06": 462.1, "methods_agree_on_the_sign": "yes"}, "zinc blende": {"r²SCAN+rVV10": -4.3, "r²SCAN": -3.7, "PBEsol": -5.0, "LDA": -6.3, "HSE06": -0.3, "methods_agree_on_the_sign": "too close to tell"}}, "lowest_of_these": {"r²SCAN+rVV10": "zinc blende", "r²SCAN": "zinc blende", "PBEsol": "zinc blende", "LDA": "zinc blende", "HSE06": "zinc blende or wurtzite (within 2 meV)"}, "changes": {"from": "GaN, stress-free", "the layered hexagonal (held flat) phase's energy over the wurtzite phase's, in meV per formula unit": {"r²SCAN+rVV10": -31.0, "r²SCAN": -30.2, "PBEsol": -45.7, "LDA": -49.3, "HSE06": -27.6, "methods_agree_on_the_sign": "yes"}, "the zinc blende phase's energy over the wurtzite phase's, in meV per formula unit": {"r²SCAN+rVV10": -18.0, "r²SCAN": -17.7, "PBEsol": -16.6, "LDA": -17.1, "HSE06": -19.2, "methods_agree_on_the_sign": "yes"}, "the wurtzite phase's gap, in eV": {"r²SCAN+rVV10": -0.63, "r²SCAN": -0.63, "PBEsol": -0.6, "LDA": -0.64, "HSE06": -0.6, "methods_agree_on_the_sign": "yes"}, "the wurtzite phase's last filled and first empty levels, in eV": {"HSE06": [0.28, -0.33]}}, "phases": {"wurtzite": {"search": "PET-MAD relaxed 51 starts, of which 51 kept this phase, and r²SCAN+rVV10 refined 2.", "r²SCAN+rVV10": {"a_A": 3.216, "c_A": 5.244, "c_over_a": 1.631, "mean_u": 0.3768, "least_and_most_buckling_of_a_column_A": [0.38, 0.8], "volume_per_cation_site_A3": 23.48, "by_element": {"Ga": {"coordination": 3.9, "bond_A": 1.948, "bader_charge_e": 1.65}, "Sr": {"coordination": 4.0, "bond_A": 2.362, "bader_charge_e": 1.44}, "Si": {"coordination": 3.9, "bond_A": 1.793, "bader_charge_e": 3.12}, "N": {"coordination": 3.6, "bond_A": 1.929, "bader_charge_e": -1.75}}}, "r²SCAN": {"a_A": 3.224, "c_A": 5.256}, "PBEsol": {"a_A": 3.221, "c_A": 5.251}, "LDA": {"a_A": 3.191, "c_A": 5.205}, "gap_eV": {"r²SCAN+rVV10": 1.74, "r²SCAN": 1.73, "PBEsol": 1.29, "LDA": 1.49, "HSE06": 2.66}}, "layered hexagonal (held flat)": {"r²SCAN+rVV10": {"a_A": 3.385, "c_A": 4.64, "c_over_a": 1.371, "mean_u": 0.5, "least_and_most_buckling_of_a_column_A": [0.0, 0.0], "volume_per_cation_site_A3": 23.02, "by_element": {"Ga": {"coordination": 3.7, "bond_A": 1.964, "bader_charge_e": 1.67}, "Sr": {"coordination": 4.6, "bond_A": 2.356, "bader_charge_e": 1.41}, "Si": {"coordination": 4.5, "bond_A": 1.859, "bader_charge_e": 3.11}, "N": {"coordination": 3.5, "bond_A": 1.952, "bader_charge_e": -1.77}}}, "r²SCAN": {"a_A": 3.386, "c_A": 4.686}, "PBEsol": {"a_A": 3.394, "c_A": 4.633}, "LDA": {"a_A": 3.364, "c_A": 4.586}, "gap_eV": {"r²SCAN+rVV10": 1.58, "r²SCAN": 1.53, "PBEsol": 1.18, "LDA": 1.42, "HSE06": 2.37}, "last_filled_and_first_empty_levels'_shifts_from_the_wurtzite_phase_eV": {"HSE06": [0.13, -0.16]}}, "rock salt": {"search": "PET-MAD relaxed 27 starts, of which 0 kept this phase, and r²SCAN+rVV10 refined 2.", "not_found": "In r²SCAN+rVV10 it distorted past our own limit of 0.40 Å rms. It ended 0.70 Å rms from that lattice's sites. That end lies at +615.2 meV per formula unit from the wurtzite phase."}, "zinc blende": {"search": "PET-MAD relaxed 51 starts, of which 51 kept this phase, and r²SCAN+rVV10 refined 2.", "r²SCAN+rVV10": {"a_A": 4.543, "volume_per_cation_site_A3": 23.44, "by_element": {"Ga": {"coordination": 3.9, "bond_A": 1.951, "bader_charge_e": 1.64}, "Si": {"coordination": 3.9, "bond_A": 1.783, "bader_charge_e": 3.11}, "Sr": {"coordination": 4.0, "bond_A": 2.355, "bader_charge_e": 1.43}, "N": {"coordination": 3.6, "bond_A": 1.929, "bader_charge_e": -1.74}}}, "r²SCAN": {"a_A": 4.553}, "PBEsol": {"a_A": 4.55}, "LDA": {"a_A": 4.508}, "gap_eV": {"r²SCAN+rVV10": 1.51, "r²SCAN": 1.5, "PBEsol": 1.09, "LDA": 1.3, "HSE06": 2.41}, "last_filled_and_first_empty_levels'_shifts_from_the_wurtzite_phase_eV": {"HSE06": [0.13, -0.12]}}}, "r²SCAN+rVV10_structure_of_the_wurtzite_phase": {"cell_A": [[9.648, 0.0, 0.0], [0.0, 11.14, 0.0], [0.0, 0.0, 10.488]], "fractional_positions": {"Ga": "0.9995 0.9980 0.0001; 0.1640 0.2487 0.9952; 0.9989 0.1683 0.2477; 0.1600 0.4123 0.2529; 0.9990 0.9994 0.4997; 0.1657 0.2559 0.4991; 0.9955 0.1683 0.7479; 0.1668 0.4125 0.7393; 0.0046 0.4989 0.9959; 0.1672 0.7492 0.0097; 0.9966 0.6621 0.2535; 0.1644 0.9161 0.2481; 0.9990 0.5012 0.5012; 0.1529 0.7506 0.4965; 0.9989 0.6677 0.7494; 0.1566 0.9168 0.7590; 0.3322 0.9936 0.9935; 0.4989 0.2563 0.0096; 0.3303 0.1690 0.2435; 0.4986 0.4175 0.2404; 0.4943 0.2553 0.4922; 0.3320 0.1592 0.7557; 0.3248 0.5010 0.0178; 0.4992 0.7396 0.0090; 0.5058 0.9197 0.2525; 0.5120 0.7469 0.4926; 0.5027 0.9115 0.7540; 0.8305 0.2629 0.9928; 0.6672 0.1680 0.2581; 0.6689 0.9977 0.5038; 0.8348 0.2495 0.4963; 0.6658 0.1698 0.7365; 0.8376 0.4208 0.7452; 0.6737 0.5045 0.0075; 0.8363 0.7460 0.9965; 0.8313 0.9181 0.2588; 0.6690 0.5013 0.4934; 0.8349 0.7506 0.5013; 0.6759 0.6693 0.7441; 0.8420 0.9130 0.7457", "Sr": "0.3337 0.0078 0.5076; 0.5053 0.4061 0.7683; 0.3340 0.6698 0.7529; 0.6698 0.0130 0.9842", "Si": "0.3324 0.6592 0.2557; 0.3281 0.4954 0.4897; 0.8367 0.4184 0.2511; 0.6716 0.6631 0.2549", "N": "0.9950 0.0007 0.1872; 0.1619 0.2521 0.1813; 0.0009 0.1687 0.4345; 0.1684 0.4256 0.4355; 0.0001 0.0065 0.6862; 0.1647 0.2448 0.6878; 0.9928 0.1678 0.9380; 0.1708 0.4156 0.9341; 0.9875 0.4925 0.1911; 0.1780 0.7382 0.2022; 0.9929 0.6610 0.4357; 0.1405 0.9041 0.4242; 0.0034 0.5000 0.6866; 0.1379 0.7652 0.6757; 0.0057 0.6627 0.9429; 0.1624 0.9130 0.9495; 0.3348 0.9968 0.1887; 0.5035 0.2479 0.1941; 0.3270 0.2019 0.4181; 0.4909 0.4295 0.4339; 0.3289 0.9916 0.7309; 0.4917 0.2164 0.6671; 0.3355 0.1693 0.9450; 0.4987 0.4278 0.0023; 0.3225 0.5082 0.2069; 0.5039 0.7238 0.2052; 0.3322 0.6529 0.4288; 0.5244 0.9022 0.4286; 0.3161 0.4835 0.6477; 0.5321 0.7606 0.6696; 0.3295 0.6620 0.9773; 0.4794 0.8920 0.9377; 0.6714 0.0036 0.2084; 0.8302 0.2689 0.1900; 0.6668 0.1697 0.4419; 0.8360 0.4150 0.4203; 0.6728 0.9994 0.6964; 0.8349 0.2560 0.6811; 0.6603 0.2172 0.9144; 0.8371 0.4270 0.9350; 0.6884 0.5082 0.2032; 0.8189 0.7433 0.1929; 0.6752 0.6629 0.4210; 0.8343 0.9161 0.4443; 0.6916 0.5117 0.6714; 0.8382 0.7494 0.6854; 0.6673 0.6645 0.9377; 0.8623 0.8987 0.9265"}}, "run_times": ["one phase's search with PET-MAD, and its r²SCAN+rVV10 relaxations in our DFT code, 6 runs (96 atoms): 133 to 999 s each on 8 vCPUs (AMD EPYC 9755, Intel Xeon).", "one route's r²SCAN+rVV10 relaxations and elastic bands in our DFT code, with starts and steps from PET-MAD (96 atoms): 744 s on 8 vCPUs (AMD EPYC 9755).", "r²SCAN+rVV10 single points in our DFT code, with a search for lower electronic states and Bader charges (96 atoms): 694 s on 8 vCPUs (AMD EPYC 9755).", "the phases, bands and saddle relaxed again in r²SCAN, in our DFT code, with steps from PET-MAD (96 atoms): 522 s on 8 vCPUs (AMD EPYC 9755).", "r²SCAN single points in our DFT code, with a search for lower electronic states (96 atoms): 157 s on 8 vCPUs (AMD EPYC 9755).", "the phases, bands and saddle relaxed again in PBEsol, in our DFT code, with steps from PET-MAD (96 atoms): 611 s on 8 vCPUs (AMD EPYC 9755).", "PBEsol single points in our DFT code, with a search for lower electronic states (96 atoms): 99 s on 8 vCPUs (AMD EPYC 9755).", "the phases, bands and saddle relaxed again in LDA, in our DFT code, with steps from PET-MAD (96 atoms): 556 s on 8 vCPUs (AMD EPYC 9755).", "LDA single points in our DFT code, with a search for lower electronic states (96 atoms): 111 s on 8 vCPUs (AMD EPYC 9755).", "HSE06 single points in our DFT code, with a search for lower electronic states (96 atoms): 38 s on one H100."]}